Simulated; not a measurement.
{"formula": "LaAuSn", "space_group": "P6_3mc", "property": "Seebeck coefficient against doping and temperature", "of": {"carriers": "electrons"}, "method": {"name": "Boltzmann equation at a constant relaxation time, on HSE06's bands with spin–orbit coupling, as our own script fitted them to its levels and r²SCAN's", "program": "The DFT code and BoltzTraP2 26.3.1", "known_error": "In our tests on five undoped semimetals at 300 K, it had the wrong sign in two, and missed the measured coefficients by 8 to 79 μV/K, while it gave another, Fe₂VAl, a false gap of about 1 eV. In later tests with the DFT code on ScAs and WSi₂, whose bands overlap by over 1 eV, it had the right signs, and missed their small coefficients by up to 7 μV/K. Our only test on a doped crystal whose bands overlap by over 0.1 eV in r²SCAN was Cu₃SbSe₄, which is really a semiconductor, and there it missed measured coefficients by up to 370 μV/K."}, "notes": ["BoltzTraP2 interpolated the bands from 668 k-points that symmetry leaves distinct, and misses further points near the edges by about 10 meV.", "Each mass is that of one parabolic band with as many electrons and the same conductivity or Seebeck coefficient. Those are of the electrons alone, and count the undoped crystal's own among them.", "The values without an axis are for grains of all orientations side by side.", "While one sign of carrier conducts, the coefficient depends on how the relaxation time changes with energy, and not on its length. The second set of values has scattering in proportion to the density of states, which in doped crystals missed measurements by more, nearly always falling short, and sometimes had the wrong sign. Among undoped semimetals it had the measured sign in CoSi, NbP, NbAs, TaAs and ScAs, but on r²SCAN's bands not in Fe₂VAl.", "Doping only moves the Fermi level in the static crystal's bands, which is crude at 10²¹ per cm³. Phonon drag and polarons are left out, and whether the crystal can be so doped or so heated isn't calculated."], "caution": "Some of these results are doubtful; see the notes after them.", "values": {"seebeck_coefficient_microvolt_per_K": null}, "structure": {"cell": {"a": 4.759, "c": 8.074}, "sites": [["La", "2a", 0, 0, 0], ["Au", "2b", "1/3", "2/3", 0.2037], ["Sn", "2b", "1/3", "2/3", 0.7754]], "relaxed_in": "r²SCAN", "starting_structure": "a calculated one from the Materials Project"}, "ground_state": {"method": "r²SCAN", "program": "dft", "energy_above_hull_meV_per_atom": 0, "magnetic_order": "none"}, "notes_on_the_results": {"notes": ["The fit to HSE06's levels misses by more than our check allows. So the figures are only a guide, and aren't counted as this crystal's values.", "The bands are r²SCAN's, corrected by a fit to HSE06's own levels at 72 k-points. Near the edges the fit misses a point that is left out of it by about 46 meV, on average.", "The bands have an overlap of 0.45 eV, against an overlap of 0.21 eV in r²SCAN with spin–orbit coupling. A narrow gap or an overlap can change much with the method, and these results with it. HSE06 was made self-consistent on a thin k-mesh, which can widen a narrow gap by about 0.05 eV. HSE06 places f bands only roughly, so these results would be unreliable if the narrow f bands of La lay near a band edge, which this calculation doesn't tell.", "Within 0.3 eV of their bottom, the conduction bands have minima at a point near k = (0.16, 0.06, 0) (one valley, with one spin) and at a point near k = (0.27, 0, 0) (6 valleys, with one spin, 0.02 eV higher). Here k is in the reciprocal axes of the conventional cell. Near the valence band's top the fit misses one of HSE06's own levels by 41 meV. Near the conduction band's bottom the fit misses one of HSE06's own levels by 31 meV, so a valley there may be only the fit's, and the electrons' masses and coefficients may be well off. Valleys with a barrier of under 15 meV between them count as one. Where the coupling parts the spins, a valley that is named for a point may lie beside it.", "If the real crystal has a gap, even HSE06 may leave it too narrow or closed, since the structure was relaxed without one, which can move the bonds that set it.", "The undoped crystal's own electrons and holes change the coefficient by 10 μV/K or more up to 10²¹ per cm³ at 300 K, up to 10²¹ at 600 K and up to 10²¹ at 900 K, and the second set's often at heavier doping and lower temperature too. Those values hang on the overlap, and on giving electrons and holes the same relaxation time.", "The undoped values hang on the overlap, and the coefficient above all on the assumption that electrons and holes have the same relaxation time. At 300, 600 and 900 K the two sets disagree even in its sign, so the bands alone don't settle it.", "The highest power factor is sought among the dopings of 10¹⁷ to 10²¹ per cm³ that give the coefficient the carriers' own sign, and leave the Fermi level within 0.5 eV of the overlap. At 300, 600 and 900 K it is still rising at one of those limits. At 300, 600 and 900 K its coefficient is under 100 μV/K in size, so the carriers' own conduction of heat would leave a poor thermoelectric.", "The remaining notes are on the crystal's structure and ground state.", "The ground state's bands, in r²SCAN, touch or overlap only slightly, and that functional can close a real gap.", "Spin–orbit coupling takes the ground state's density of states at the Fermi level from 0.11 to 0.08 per eV per atom."]}, "run_times": {"this_property": ["r²SCAN+SOC single point with band energies, 10 runs (6 atoms, 405 k-points): from 16 s (bands at 8 k-points) to 51 s (bands at 124 k-points) on 16 vCPUs (AMD EPYC), summing to 5.1 min.", "Gaussian-process model of a hybrid's correction to the bands, 5 runs: 1 to 7 s each on 4 vCPUs (Intel Xeon), summing to 23 s.", "HSE06+SOC single point with band energies, 4 runs (6 atoms, 32 k-points, light settings): from 5.9 min (bands at 15 k-points) to 7.4 min (bands at 19 k-points) on 16 vCPUs (AMD EPYC), summing to 26 min.", "BoltzTraP2, band interpolation and Boltzmann transport (6 atoms, 24 bands, 668 irreducible k-points): 43 s on 4 vCPUs (Intel Xeon).", "BoltzTraP2, band interpolation and search for valleys (6 atoms, 24 bands, 668 irreducible k-points): 33 s on 4 vCPUs (Intel Xeon).", "Together these used 8.3 vCPU-hours."]}}